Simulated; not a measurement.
{"formula": "HfSiO4", "space_group": "I4_1/amd", "property": "a dopant's or impurity's charge states, levels and formation energy", "of": {"defect": "Y on Hf's site"}, "series": ["Guests on Hf's site in HfSiO4 (I4_1/amd)", "Y on Hf's site in different crystals"], "results": {"r²SCAN": {"method": {"name": "r²SCAN supercell at one k-point, searched from several starting structures in PBEsol, corrected for its size, and set against HSE06's band edges, with the energies of the states that are stable or nearly so from a larger supercell of 252 atoms", "program": "VASP 6.6.1 for the supercells and the alignment of the band edges, and our DFT code for the host's permittivities, gap in HSE06 and competing phases, with our own scripts for the search, the relaxations and the size correction", "known_error": "As it's run here, 23 levels of single acceptors were 0.20 eV from measured ones on average, or 48% of their mean depth, and mostly too deep. It gave no value for 1 more, which may be the harder ones. The tests of the method as it's run here weren't blind: the calculation, and our rules for which values count, were refined after results on those cases had been seen, though nothing was fitted to them. With earlier builds and no larger supercell, a blind test missed our pass mark on 15 acceptors, whose depths were 0.20 eV from measured ones on average (75% of the mean depth), and mostly too large. Localised holes have come out as much as 0.8 eV too deep, which for Zn in Ga₂O₃ was 108% of the measured depth. Formation energies were checked only for 8 interstitial 3d metals in Si, and were 0.43 eV (16%) from measured ones on average, and mostly too low.", "formation_energies": "They are VASP's, all lowered by 0.13 eV, which is our DFT code's difference from it on single points at a charge of −1, each with its own elements. That is because VASP's PAW files here are lighter."}, "values": {"host_band_gap_in_HSE06_eV": 7.25, "stable_charges": [0, -1], "further_charges_may_be_stable": true, "transition_levels": [{"charges": "0/-1", "rests_on": "the carrier's orbital in the distorted cell without it, which avoids self-interaction", "above_valence_band_eV": 0.86, "below_conduction_band_eV": 6.38, "kind": "hole localised at the defect"}], "formation_energy_with_fermi_level_at_valence_band_top_eV": {"+1": 2.56, "0": 2.15, "-1": 3.02}, "formation_energy_with_fermi_level_in_mid_gap_eV": -0.6, "growth_for_these_energies": {"favours_the_defect": "most", "chemical_potentials_from_elements_at_0_K_eV": {"Y": -8.58, "Hf": -9.45}, "in_equilibrium_with": ["O₂ gas at 1000 K and 1 bar", "solid Y₂Si₂O₇ from the Materials Project"]}, "unpaired_electrons": {"0": 1, "-1": 0}, "capture_of_a_carrier": {"charge_before": 0, "captures": "electron", "zero_phonon_line_eV": 6.38, "relaxation_energy_eV": 1.09, "mean_phonon_energy_meV": 75, "huang_rhys_factor": 14.6, "classical_barrier_to_nonradiative_capture_eV": 6.42, "emission_peak_if_radiative_eV": 5.29}}, "bader_charges": {"method": "Bader's partition of r²SCAN's density in our DFT code, on VASP's structures and spins, in units of e. They are usually much smaller than formal charges.", "by_the_cell's_charge": {"−1": {"guest": 2.3, "atom_that_it_replaces": 2.81, "nearest_neighbours": [{"element": "O", "count": 8, "mean_charge": -1.56, "in_the_perfect_crystal": -1.53}]}}}, "second_code": {"method": "Our DFT code repeated the stable states in r²SCAN as single points on VASP's structures and spins, with its own PAW files and its own energies of the elements. It then searched each for a lower electronic state, with the spin free and the atoms held. The structures, the band edges, any change in a larger supercell and any hydrogen-like estimate are taken from the first calculation, so those aren't checked. For a localised carrier only the closed shell at its structure was repeated, since its energy is taken from that.", "levels_above_valence_band": {"(0/−1)": {"VASP_eV": 0.86, "dft_eV": 0.87, "difference_as_percent_of_the_gap": 0.0}}, "formation_energy_from_the_elements_in_mid_gap": {"VASP_eV": 0.4, "dft_eV": 0.27, "difference_as_percent": -32.7}, "search_by_charge": {"−1": "It found no state more than 0.05 eV lower."}}}, "HSE06": {"method": {"name": "HSE06 supercell at one k-point, with the atoms relaxed from where r²SCAN left them after a search in PBEsol, and corrected for its size, with r²SCAN's changes of energy in a larger supercell of 252 atoms", "program": "Our DFT code, after the semilocal runs in VASP 6.6.1, with our own scripts for the search, the relaxations and the size correction", "known_error": "As it's run here, 22 levels of single acceptors were 0.12 eV from measured ones on average, or 29% of their mean depth. It gave no value for 2 more, which may be the harder ones. The tests of the method as it's run here weren't blind: the calculation, and our rules for which values count, were refined after results on those cases had been seen, though nothing was fitted to them. It usually binds a localised hole less deeply than the study in r²SCAN does."}, "values": {"host_band_gap_eV": 7.25, "stable_charges": [1, -1], "further_charges_may_be_stable": true, "transition_levels": [{"charges": "+1/-1", "above_valence_band_eV": 0.38, "below_conduction_band_eV": 6.87}]}}, "DD-RSH-CAM": {"method": {"name": "DD-RSH-CAM supercell at one k-point, with the atoms relaxed from where r²SCAN left them after a search in PBEsol, and corrected for its size, with r²SCAN's changes of energy in a larger supercell of 252 atoms", "program": "Our DFT code, after the semilocal runs in VASP 6.6.1, with our own scripts for the search, the relaxations and the size correction", "known_error": "As it's run here, 20 levels of single acceptors were 0.53 eV from measured ones on average, or 122% of their mean depth, and mostly too deep. We count that as a miss. It gave no value for 4 more, which may be the harder ones. The tests of the method as it's run here weren't blind: the calculation, and our rules for which values count, were refined after results on those cases had been seen, though nothing was fitted to them. Localised holes have come out over 1 eV too deep, which for Li in MgO is over 150% of the measured depth."}, "values": {"host_band_gap_eV": 8.89, "stable_charges": [1, 0, -1], "further_charges_may_be_stable": true, "transition_levels": [{"charges": "+1/0", "above_valence_band_eV": 1.35, "below_conduction_band_eV": 7.55}, {"charges": "0/-1", "above_valence_band_eV": 1.5, "below_conduction_band_eV": 7.39}], "capture_of_a_carrier": {"charge_before": 0, "captures": "electron", "zero_phonon_line_eV": 7.39, "relaxation_energy_eV": 1.47, "mean_phonon_energy_meV": 77, "huang_rhys_factor": 19.1, "classical_barrier_to_nonradiative_capture_eV": 5.97, "emission_peak_if_radiative_eV": 5.92, "emission_width_at_300_K_eV": 0.83}}}}, "formation_energy_from_the_elements_in_mid_gap": {"about": "The guest comes from its element at 0 K, and any atom that it replaces returns to its own, so no compound limits their chemical potentials. The Fermi level is in the middle of HSE06's gap, and each method has its own lowest charge there. The elements have r²SCAN's structures and magnetic orders in each method, but for weak moments and moves worth under 0.05 eV, and any change that r²SCAN found in a larger supercell is added in each. Unless it's noted otherwise, the r²SCAN and rev-vdW-DF2 values are VASP's, shifted by our DFT code's difference from it on single points in r²SCAN. The HSE06 value comes from the same code and supercells as its levels, with no dispersion forces. The rev-vdW-DF2 value comes from single points in VASP on r²SCAN's structures and spins, at each charge within 0.5 eV of the lowest in r²SCAN. HSE06's and rev-vdW-DF2's formation energies haven't been checked against measurements. HSE06's value rests on elemental Hf and Y, and a hybrid is poorly suited to a metal with partly filled d bands.", "r²SCAN": {"program": "VASP, shifted towards our DFT code", "charge": -1, "energy_eV": 0.27}, "HSE06": {"program": "our DFT code", "charge": -1, "energy_eV": 0.24, "by_charge_with_fermi_level_at_valence_band_top_eV": {"+1": 3.12, "−1": 3.87}}, "rev-vdW-DF2": {"program": "VASP, shifted towards our DFT code", "charge": -1, "energy_eV": 0.29}, "agreement": {"on_the_sign": "they agree", "spread_eV": 0.05, "spread_as_percent_of_the_mean_size": 19}}, "explaining_quantities": {"about": "These are for the first supercell, and the charges that came out stable, except those whose energy is only an estimate. Each functional relaxes from the last one's structure, and stops once it's predicted to gain under 8 meV more (16 in r²SCAN, after its first step), so distances may be a few hundredths of an Å off its own minimum, or still the last one's. One k-point can split bonds that should be equal, by as much as 6% for a soft centre in a narrow gap, and so a splitting of that size doesn't show a real distortion. A guest's move off its site may be false too. Orbitals are Kohn–Sham ones at the supercell's one k-point, which misses the band edges, and count from that functional's own valence-band top with no correction for the cell's charge, so they aren't transition levels. The nearest atoms needn't all be bonded.", "host_band_edges_on_r²SCAN's_structure_with_the_mean_potentials_aligned": {"r²SCAN": {"valence_band_top_eV": 0.0, "conduction_band_bottom_eV": 5.95}, "HSE06": {"valence_band_top_eV": -0.82, "conduction_band_bottom_eV": 6.43}}, "host_static_permittivity_in_r²SCAN_principal_values": [11.6, 11.6, 11.6], "r²SCAN": {"moments_and_shares": "within VASP's atomic spheres", "nearest_atoms_of_the_replaced_atom_Å": {"O": [2.11, 2.11, 2.11, 2.11, 2.26, 2.26, 2.26, 2.26]}, "by_charge": {"0": {"nearest_atoms_Å": {"O": [2.15, 2.21, 2.21, 2.31, 2.33, 2.38, 2.38, 2.4]}, "guest_off_its_site_Å": 0.09, "largest_move_of_a_host_atom_Å": 0.17, "percent_of_the_trapped_carrier_on_the_guest": 1}, "-1": {"nearest_atoms_Å": {"O": [2.22, 2.22, 2.22, 2.22, 2.38, 2.38, 2.38, 2.38]}, "guest_off_its_site_Å": 0.0, "largest_move_of_a_host_atom_Å": 0.12, "the_cell's_moment_μB": 0, "highest_filled_orbital": {"eV": 0.0, "percent_on_the_guest": 0}, "lowest_empty_orbital": {"eV": 5.95, "percent_on_the_guest": 0}}}}, "HSE06": {"moments_and_shares": "Hirshfeld's and Voronoi's, in our DFT code", "nearest_atoms_of_the_replaced_atom_Å": {"O": [2.12, 2.12, 2.12, 2.12, 2.26, 2.26, 2.26, 2.26]}, "by_charge": {"+1": {"nearest_atoms_Å": {"O": [2.13, 2.16, 2.25, 2.26, 2.26, 2.34, 2.4, 2.48]}, "guest_off_its_site_Å": 0.21, "largest_move_of_a_host_atom_Å": 0.91, "the_cell's_moment_μB": 0, "highest_filled_orbital": {"eV": -0.02, "percent_on_the_guest": 0}, "lowest_empty_orbital": {"eV": 5.06, "percent_on_the_guest": 0}}, "-1": {"nearest_atoms_Å": {"O": [2.21, 2.21, 2.21, 2.21, 2.37, 2.37, 2.37, 2.37]}, "guest_off_its_site_Å": 0.0, "largest_move_of_a_host_atom_Å": 0.11, "the_cell's_moment_μB": 0, "highest_filled_orbital": {"eV": 0.01, "percent_on_the_guest": 0}, "lowest_empty_orbital": {"eV": 7.23, "percent_on_the_guest": 0}}}}, "DD-RSH-CAM": {"moments_and_shares": "Hirshfeld's and Voronoi's, in our DFT code", "nearest_atoms_of_the_replaced_atom_Å": {"O": [2.13, 2.13, 2.13, 2.13, 2.26, 2.26, 2.26, 2.26]}, "by_charge": {"+1": {"nearest_atoms_Å": {"O": [2.13, 2.16, 2.24, 2.26, 2.27, 2.34, 2.41, 2.47]}, "guest_off_its_site_Å": 0.21, "largest_move_of_a_host_atom_Å": 0.93, "the_cell's_moment_μB": 0, "highest_filled_orbital": {"eV": -0.03, "percent_on_the_guest": 0}, "lowest_empty_orbital": {"eV": 7.24, "percent_on_the_guest": 1}}, "0": {"nearest_atoms_Å": {"O": [2.15, 2.22, 2.22, 2.31, 2.33, 2.37, 2.37, 2.4]}, "guest_off_its_site_Å": 0.11, "largest_move_of_a_host_atom_Å": 0.21, "the_cell's_moment_μB": 1, "moment_on_the_guest_μB": 0.01, "highest_filled_orbital": {"eV": -0.03, "percent_on_the_guest": 0}, "lowest_empty_orbital": {"eV": 3.36, "percent_on_the_guest": 1}}, "-1": {"nearest_atoms_Å": {"O": [2.22, 2.22, 2.22, 2.22, 2.37, 2.37, 2.37, 2.37]}, "guest_off_its_site_Å": 0.0, "largest_move_of_a_host_atom_Å": 0.11, "the_cell's_moment_μB": 0, "highest_filled_orbital": {"eV": 0.02, "percent_on_the_guest": 0}, "lowest_empty_orbital": {"eV": 8.87, "percent_on_the_guest": 0}}}}}, "structure": {"host": {"relaxed_in": "r²SCAN", "relaxed_by": "our DFT code", "origin_choice": 2, "cell": {"a": 6.581, "c": 5.971}, "sites": [["Hf", "4a", 0, 0.75, 0.125], ["Si", "4b", 0, 0.25, 0.375], ["O", "16h", 0, 0.0654, 0.1948]], "starting_structure": "a measured one from the Crystallography Open Database"}, "defect_in_r²SCAN": {"supercell_vectors_Å": [[6.581, -6.581, 5.971], [6.581, 6.581, 5.971], [-6.581, -6.581, 5.971]], "the_16_nearest_atoms_from_the_guest_by_charge_Å": {"0": [["O", 0.0, -2.12, 0.39], ["O", 2.17, 0.12, -0.38], ["O", -2.18, 0.12, -0.38], ["O", 0.0, 2.27, 0.48], ["O", 0.0, -1.17, -2.01], ["O", 1.26, 0.1, 2.01], ["O", -1.26, 0.1, 2.01], ["O", 0.0, 1.36, -1.98], ["Si", 0.0, 0.11, -3.0], ["Si", 0.0, 0.1, 3.02], ["Hf", 0.0, -3.2, -1.49], ["Si", 0.0, -3.27, 1.51], ["Hf", 3.29, 0.09, 1.5], ["Hf", -3.29, 0.09, 1.5], ["Si", 3.34, 0.1, -1.49], ["Si", -3.34, 0.1, -1.49]], "-1": [["O", 2.18, 0.0, -0.39], ["O", 0.0, -2.19, 0.39], ["O", 0.0, 2.19, 0.39], ["O", -2.19, 0.0, -0.39], ["O", 1.26, 0.0, 2.02], ["O", 0.0, -1.27, -2.02], ["O", -1.27, 0.0, 2.02], ["O", 0.0, 1.27, -2.02], ["Si", 0.0, 0.0, 3.02], ["Si", 0.0, 0.0, -3.02], ["Hf", 3.28, 0.0, 1.48], ["Hf", 0.0, -3.28, -1.49], ["Hf", 0.0, 3.28, -1.49], ["Hf", -3.28, 0.0, 1.49], ["Si", 0.0, -3.34, 1.5], ["Si", 3.34, 0.0, -1.5]]}}}, "notes": {"on all the methods": ["Charges from +1 to −1 were calculated, in a supercell of 96 atoms whose images lie 11.1 Å apart. There, at one mean-value k-point, away from Γ, VASP relaxed 28 defect structures with PBEsol, and then, with r²SCAN, the best at each charge that the defect held. A relaxation stops, often at its first step in the second functional, once it is predicted to gain under 4 meV more in the first or 8 meV in the second (16 after its first step), and that gain is counted. One that runs out of steps may have up to 50 meV left. The size correction (after Kumagai and Oba) uses a static permittivity of 11.6. Of the structures in PBEsol, 16 began from random distortions, at charges of +1 and −1, and twelve of these came to no usable end. Where PBEsol left other forms near the best there, the lowest few were relaxed in r²SCAN too. That stage found no clearly lower state that is counted.", "Only the nearest neighbours are listed, so longer bonds may be left out.", "Every value leaves out spin–orbit coupling, which in r²SCAN hardly changes the host's gap.", "The host was relaxed with its symmetry kept. On a coarser k-mesh that both codes took, VASP's gap with the supercell's PAW files differs from our DFT code's in HSE06 by −0.108 eV (−1.5%), and in DD-RSH-CAM by −0.195 eV (−2.2%). The conduction-band bottom is set by our DFT code's gap, so depths below it from VASP's cells would change by as much against VASP's own.", "DD-RSH-CAM's share of exact exchange comes from the electronic permittivity in r²SCAN, and wasn't made self-consistent. Fitted to the screening in the random-phase approximation on r²SCAN's bands, its inverse range is 1.49 Å⁻¹.", "The search can still miss a lower structure. In 91 settled defects of a random sample, twelve further random starting structures at each charge that they held lowered the least energy at some Fermi level by over 0.1 eV in 11, in r²SCAN's first supercell. The median of those falls was 0.4 eV (17% of the gap), and the largest 1.9 eV. Counting unstable charges too, 27 of 424 states fell by over 0.1 eV. This record's values include no such further random structures.", "To scale any error here, 0.1 eV is 1.4% of this crystal's gap in HSE06. The tests and other runs of ours that the methods' notes cite mostly used earlier builds of the programs."], "on r²SCAN": ["Aligned by the mean electrostatic potential, HSE06's valence-band top lies 0.82 eV below r²SCAN's, and its conduction-band bottom 0.48 eV above r²SCAN's, whose gap is 5.95 eV with the supercell's settings. Unless it is said below, a deep level stays put while those edges move, so its depth changes by that edge's shift.", "With r²SCAN, VASP also relaxed the states that are stable or nearly so in a larger supercell, of 252 atoms whose images lie 14.5 Å apart, and corrected them likewise. That changed their energies by −0.05 eV at 0 with the hole trapped and 0.00 eV at −1. The results include those changes, while the structures and the relaxation that follows a capture are the first cell's. Any other charge takes the change of the nearest one that was repeated without a trapped carrier. Counting from the valence-band top, the first cell alone gave (0/−1) at 0.82 eV.", "At the level (0/−1) the hole is localised on a single O (one with 1 Hf, 1 Si and 1 Y neighbours). Its energy is taken from the orbital that it empties, in the distorted cell with that orbital filled, since r²SCAN would spread it out, and moves with the valence-band top from r²SCAN to HSE06. It isn't known whether the defect can turn positive, since no starting structure put a second hole into the first one's distortion.", "At a charge of −1, it has 8 O at 2.22 to 2.38 Å, where Hf had 8 O at 2.12 to 2.26 Å. At a charge of 0 the defect has the localised hole. 72% of its orbital is on one O. The O's bond to Si, of 1.60 Å, lengthens by 0.07 Å, its bond to Hf, of 2.17 Å, lengthens by 0.16 Å, and its bond to Y, of 2.22 Å, lengthens by 0.09 Å.", "At a charge of +1 it or the atoms near it can rearrange, but the best such structure that was found misses being stable by 0.41 eV where it comes nearest: it has 8 O at 2.14 to 2.48 Å, where Hf had 8 O at 2.12 to 2.26 Å, and one O atom has moved 0.9 Å off its site, and two O have formed a bond of 1.51 Å.", "At a charge of 0 the defect can capture an electron from the conduction-band bottom, which frees 6.38 eV. The atoms then move, by 2.0 amu^½ Å in mass-weighted distance, and give 1.09 eV to phonons, so the emission peaks at 5.29 eV. Of that relaxation, 0.35 eV is the correction for the cell's size, mostly for the ions' polarisation beyond it. The motion and its forces are only those within the cell. By the forces that set off that motion, the phonons' mean energy is 75 meV, and so the Huang–Rhys factor is 15. That makes the band 0.67 eV wide at half its height in the cold, and 0.71 eV at 300 K. The two states' parabolas cross 6.4 eV up, which is the classical barrier to capture without light. Any error in HSE06's gap passes into these energies. Stiff modes rule the phonons' mean energy, so the Huang–Rhys factor is a lower bound. The electron is taken from its band's edge, though by this method it first traps itself in this crystal, by 0.55 eV, which would lower the zero-phonon line by as much. In our tests of an earlier version of this method in GaN, emission peaks were 0.15 to 0.9 eV too low, or 4 to 26% of its gap.", "By this method a hole also traps itself in the perfect crystal, by 0.36 eV, so no more than the rest of its depth binds it to the defect.", "O₂ is taken as no richer than at 1000 K and 1 bar, and all else is at 0 K. With the Fermi level less than 4.22 eV below the conduction-band bottom its energy is below zero, so it would form until it had pushed the Fermi level back.", "Where Y has a partly filled d shell, its levels are less sure, since r²SCAN misplaces such a shell. HSE06 often makes so wide a gap too narrow, by a few tenths of an eV or, in the widest, by over 2 eV, so levels may lie further from one edge or both than is given, and one just inside the true gap may be missed. The edges' error also passes into the formation energies of charged states, and of those with a shallow or localised carrier.", "The chemical potentials rest on energies at 0 K in r²SCAN, by our DFT code, of the elements, the host and any competing phases, each relaxed within its symmetry and searched for lower magnetic states in small cells. Those phases were picked from lists of known and predicted crystals by earlier calculations and learned potentials' estimates, so one may have been missed. Unmeasured cells that seem to be only the host with a little of the guest weren't counted.", "The formation energy depends only on the difference between the two chemical potentials, and other pairs may give the same."], "on HSE06": ["Our DFT code then relaxed the perfect cell and three of the defect's structures in HSE06, on the same lattice. The perfect cell's atoms moved by up to 0.01 Å, which gained 0.07 eV, and the defect's structures were given the same moves beforehand. The valence-band top and the gap of 7.24 eV are HSE06's by our DFT code for the crystal's own cell, whose atoms were relaxed likewise, but on a k-mesh and with its symmetry kept. That hardly changed the gap.", "At each structure's end our DFT code searched for a lower electronic state, with the net spin free. The atoms were held in that search, so it can miss a state that is lower only once they have moved. For the states that count it found none more than 0.03 eV lower.", "With r²SCAN, VASP also relaxed the states that are stable or nearly so in a larger supercell, of 252 atoms whose images lie 14.5 Å apart, and corrected them likewise. That changed their energies by −0.05 eV at 0 and 0.00 eV at −1. HSE06 wasn't run in that cell, and its energies at those charges are given the same changes. Any other charge takes the change of the nearest one that was repeated without a trapped carrier. Where its own hole is spread and not trapped, that state takes the change of the one without it.", "As the Fermi level rises through the gap, the defect's charge goes from +1 to −1. (+1/−1) lies 0.38 eV above the valence-band top and 6.87 eV below the conduction-band bottom. It takes more than one electron at once, but there the charge 0 lies 0.07 eV higher, so near that a negative U isn't shown.", "Counting from the valence-band top, the study from r²SCAN's energies, in the same gap, has (0/−1) at 0.86 eV. That study's energy at a charge of 0 isn't plain r²SCAN's, whose self-interaction tends to spread a carrier. The trapped hole's energy is taken from its orbital, as calculated in the same structure without that carrier.", "At a charge of −1, it has 8 O at 2.21 to 2.37 Å, where Hf had 8 O at 2.12 to 2.26 Å. At a charge of +1, it has 8 O at 2.13 to 2.48 Å, where Hf had 8 O at 2.12 to 2.26 Å, and one O atom has moved 0.9 Å off its site, and two O have formed a bond of 1.46 Å.", "The defect's own relaxation in HSE06 gained 0.07 eV at +1, 0.02 eV at 0 and 0.03 eV at −1. With self-interaction taken out, the study in r²SCAN traps a hole 0.86 eV from the valence-band top, at a charge of 0. Methods can differ by half an eV or more on such a carrier, even on one structure.", "The following capture's numbers are only for information, and aren't settled, since one of its two states isn't counted as stable. At a charge of 0 the defect can capture an electron from the conduction-band bottom, which frees 6.93 eV. Of that relaxation, 0.34 eV is the correction for the cell's size, mostly for the ions' polarisation beyond it. The motion and its forces are only those within the cell. By the forces that set off that motion, the phonons' mean energy is 77 meV, and so the Huang–Rhys factor is 14. That makes the band 0.68 eV wide at half its height in the cold, and 0.71 eV at 300 K. The two states' parabolas cross 8.0 eV up, which is the classical barrier to capture without light. Any error in HSE06's gap passes into these energies. This capture is at the level (0/−1), 0.31 eV above the valence-band top and 6.93 eV below the conduction-band bottom. That isn't among the levels above, since the state at a charge of 0 misses being stable by 0.07 eV where it comes nearest. In that state, with one unpaired electron and 65% of the atoms' spin on one O, it has 8 O at 2.15 to 2.38 Å, where Hf had 8 O at 2.12 to 2.26 Å.", "No starting structure put a second hole into the first one's distortion, so a state with two may lie lower than any here, which would deepen its level or add one.", "HSE06 often makes so wide a gap too narrow, by a few tenths of an eV or, in the widest, by over 2 eV, so levels may lie further from one edge or both than is given, and one just inside the true gap may be missed.", "This Y has no valence electron left to give once the defect's charge is −1, so at +1 the further holes are on the host's atoms."], "on DD-RSH-CAM": ["Our DFT code then relaxed the perfect cell and three of the defect's structures in DD-RSH-CAM, on the same lattice. The perfect cell's atoms moved by up to 0.01 Å, which gained 0.30 eV, and the defect's structures were given the same moves beforehand. The valence-band top and the gap of 8.89 eV are DD-RSH-CAM's by our DFT code for the crystal's own cell, whose atoms were relaxed likewise, but on a k-mesh and with its symmetry kept. That narrowed the gap by 0.03 eV. DD-RSH-CAM's share of exact exchange falls from 100% at short range to 27% at long range, which is the inverse of the crystal's electronic permittivity, and is half way between at 0.3 Å. Where a band edge is made of d levels whose shell isn't full, DD-RSH-CAM's gap can be far too wide: by 1 to 3 eV in the monoxides from MnO to NiO (Liu et al., 2020, J. Phys.: Condens. Matter 32, 015502). In our tests it is 0.7 eV too wide in TiO₂, whose shell is empty, and in LiCoO₂, whose cobalt has no moment, it is 6.5 eV where HSE06 gives 4.2.", "At each structure's end our DFT code searched for a lower electronic state, with the net spin free. The atoms were held in that search, so it can miss a state that is lower only once they have moved. For the states that count it found none more than 0.03 eV lower.", "With r²SCAN, VASP also relaxed the states that are stable or nearly so in a larger supercell, of 252 atoms whose images lie 14.5 Å apart, and corrected them likewise. That changed their energies by −0.05 eV at 0 and 0.00 eV at −1. DD-RSH-CAM wasn't run in that cell, and its energies at those charges are given the same changes. Any other charge takes the change of the nearest one that was repeated without a trapped carrier. Where its own hole is spread and not trapped, that state takes the change of the one without it.", "As the Fermi level rises through the gap, the defect's charge goes from +1 to 0, then −1. (+1/0) lies 1.35 eV above the valence-band top and 7.55 eV below the conduction-band bottom. (0/−1) lies 1.50 eV above the valence-band top and 7.39 eV below the conduction-band bottom.", "Counting from the valence-band top, the study from r²SCAN's energies, in HSE06's gap of 7.2 eV, has (0/−1) at 0.86 eV. That puts (0/−1) 6.38 eV below HSE06's conduction-band bottom. That study's energy at a charge of 0 isn't plain r²SCAN's, whose self-interaction tends to spread a carrier. The trapped hole's energy is taken from its orbital, as calculated in the same structure without that carrier.", "At a charge of −1, it has 8 O at 2.22 to 2.37 Å, where Hf had 8 O at 2.13 to 2.26 Å. At a charge of 0, with one unpaired electron and 84% of the atoms' spin on one O, it has 8 O at 2.15 to 2.40 Å, where Hf had 8 O at 2.13 to 2.26 Å. At a charge of +1, it has 8 O at 2.13 to 2.47 Å, where Hf had 8 O at 2.13 to 2.26 Å, and one O atom has moved 0.9 Å off its site, and two O have formed a bond of 1.43 Å.", "The defect's own relaxation in DD-RSH-CAM gained 0.12 eV at +1, 0.05 eV at 0 and 0.01 eV at −1. With self-interaction taken out, the study in r²SCAN traps a hole 0.86 eV from the valence-band top, at a charge of 0. Methods can differ by half an eV or more on such a carrier, even on one structure.", "At a charge of 0 the defect can capture an electron from the conduction-band bottom, which frees 7.39 eV. The atoms then move, by 2.3 amu^½ Å in mass-weighted distance, and give 1.47 eV to phonons, so the emission peaks at 5.92 eV. Of that relaxation, 0.36 eV is the correction for the cell's size, mostly for the ions' polarisation beyond it. The motion and its forces are only those within the cell. By the forces that set off that motion, the phonons' mean energy is 77 meV, and so the Huang–Rhys factor is 19. That makes the band 0.79 eV wide at half its height in the cold, and 0.83 eV at 300 K. The two states' parabolas cross 6.0 eV up, which is the classical barrier to capture without light. Any error in DD-RSH-CAM's gap passes into these energies. Stiff modes rule the phonons' mean energy, so the Huang–Rhys factor is a lower bound. This hybrid's light, as it's calculated here, wasn't checked against measurement.", "No starting structure put a second hole into the first one's distortion, so a state with two may lie lower than any here, which would deepen its level or add one.", "The charge 0 is stable by only 0.07 eV, which is within this method's error, so it may not be stable at all. In the study in r²SCAN, the last hole at a charge of +1 is bound hardly more deeply, if at all, than one that traps itself in the perfect crystal, which gains 0.36 eV with its self-interaction avoided. So it may belong or pass to the host, and that charge may not be stable.", "The search can miss holes that are trapped on separate anions, and the hybrid was given a further start for them only where its notes say so, on one choice of atoms. So a state with several holes may lie lower than any here, by some tenths of an eV or more, which would move or add levels on the valence band's side.", "This Y has no valence electron left to give once the defect's charge is −1, so at +1 the further holes are on the host's atoms."]}, "run_times": ["HSE06 single point, with a search for lower states, in our DFT code, 2 runs (96 atoms): 328 to 1,810 s each on 8 vCPUs (Intel Xeon).", "HSE06 relaxation, with a search for lower states, in our DFT code, 4 runs (96 atoms): 587 to 2,864 s each on 8 vCPUs (Intel Xeon).", "HSE06 band edges of the host in our DFT code (12 atoms): 18 s on 16 vCPUs (AMD EPYC).", "HSE06 relaxation of the host's own cell in our DFT code (12 atoms): 39 s on 8 vCPUs (AMD EPYC).", "HSE06 band edges of the host in our DFT code (12 atoms): 88 s on 8 vCPUs (Intel Xeon).", "DD-RSH-CAM single point, with a search for lower states, in our DFT code, 2 runs (96 atoms): 690 to 2,568 s each on 8 vCPUs (Intel Xeon).", "DD-RSH-CAM relaxation, with a search for lower states, in our DFT code, 4 runs (96 atoms): 1,277 to 3,502 s each on 8 vCPUs (Intel Xeon).", "DD-RSH-CAM band edges of the host in our DFT code (12 atoms): 33 s on 16 vCPUs (AMD EPYC).", "DD-RSH-CAM relaxation of the host's own cell in our DFT code (12 atoms): 637 s on 8 vCPUs (Intel Xeon).", "DD-RSH-CAM band edges of the host in our DFT code (12 atoms): 148 s on 8 vCPUs (Intel Xeon).", "HSE06 single point of a reference in our DFT code, 2 runs (2 atoms): 32 to 61 s each on 8 vCPUs (AMD EPYC).", "r²SCAN single point, with a search for lower states, in our DFT code, 3 runs (96 atoms): 97 to 140 s each on 8 vCPUs (Intel Xeon).", "r²SCAN single point of a reference in our DFT code, 2 runs (2 atoms): 7 to 11 s each on 8 vCPUs (AMD EPYC, Intel Xeon)."]}